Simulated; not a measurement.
{"formula": "Cs2TeI4Cl2", "space_group": "I4/mmm", "property": "relaxed structure and formation energy", "method": {"name": "r²SCAN+rVV10", "program": "our DFT code"}, "notes": ["The values with spin–orbit coupling rest on a further run, with no atom moved. All the others leave it out. In our tests on six compounds, our DFT code and VASP differed by 0.01 eV per atom on average in the coupling's effect on the formation energy.", "The hull is built from a list of measured and predicted phases of these elements, in the same method. Most of those were relaxed by a learned potential and then loosely by DFT, which in a few left the potential's cell as it was.", "The formation energy is relative to bcc Cs, trigonal Te, solid I₂ and Cl₂ molecules.", "Our list of phases has no other structure of this formula, so none was compared.", "The gap of a halide in r²SCAN+rVV10 is typically 25 to 35% too narrow, by our tests.", "With spin–orbit coupling a gap in r²SCAN+rVV10 is usually too narrow, so it needn't be nearer the real one than the gap without."], "values": {"formation_energy_eV_per_atom": -1.153, "energy_above_hull_meV_per_atom": 21, "cohesive_energy_eV_per_atom": 2.54, "band_gap_eV": 1.58, "gap_is_direct": false, "least_direct_gap_eV": 2.03, "density_g_per_cm3": 4.44, "volume_Å3_per_atom": 40.38, "magnetic_order": "none", "formation_energy_with_spin_orbit_eV_per_atom": -1.143, "band_gap_with_spin_orbit_eV": 1.48, "least_direct_gap_with_spin_orbit_eV": 1.76, "dimensions_of_bonding": 3, "is_polar": false, "nearest_neighbours_Å": {"Te–Cl": 2.56, "Te–I": 2.95, "Cs–I": 3.97}, "neighbours": {"Cs": "8 I at 3.97 Å and 4 Cl at 4.08 Å [CsI₈Cl₄ cuboctahedron]", "Te": "2 Cl at 2.56 Å (180° apart) and 4 I at 2.95 Å [TeCl₂I₄ octahedron]", "I": "1 Te at 2.95 Å and 4 Cs at 3.97 Å", "Cl": "1 Te at 2.56 Å and 4 Cs at 4.08 Å"}, "lowest_mixture_of_other_formulas": [{"formula": "Cs2TeI6", "space_group": "Fm-3m", "share_of_atoms": 0.667, "formation_energy_eV_per_atom": -0.954, "structure_is_from": "the Materials Project"}, {"formula": "Cs2TeCl6", "space_group": "Fm-3m", "share_of_atoms": 0.333, "formation_energy_eV_per_atom": -1.615, "structure_is_from": "the Materials Project"}], "energy_above_that_mixture_meV_per_atom": 21}, "structure": {"cell": {"a": 8.15, "c": 10.943}, "sites": [["Cs", "4d", 0, 0.5, 0.25], ["Te", "2a", 0, 0, 0], ["I", "8h", 0.2556, 0.2556, 0], ["Cl", "4e", 0, 0, 0.2336]], "relaxed_in": "r²SCAN+rVV10", "before_relaxation": {"source": "a calculated one from the Open Quantum Materials Database", "space_group": "I4/m", "cell": {"a": 8.295, "c": 11.702}, "sites": [["Cs", "4d", 0, 0.5, 0.25], ["Te", "2a", 0, 0, 0], ["I", "8h", 0.2431, 0.2626, 0], ["Cl", "4e", 0, 0, 0.2195]]}}, "notes_on_the_results": {"notes": ["DFT reaches this structure both by itself and after a learned potential has taken the relaxation's first steps. No distortion of lower symmetry was looked for, except any that an order of spins or orbitals brings, so the crystal may be unstable against one.", "The crystal's relaxation began in space group I4/m with 9 atoms in the primitive cell, and ended within 0.03 Å of the higher symmetry of space group I4/mmm.", "No moments survive from a start with parallel spins.", "The band gap is indirect, from the zone-boundary point k = (0.5, 0.5, 0.5) to the zone-boundary point k = (0.5, 0, 0.5). The least direct gap lies at the zone-boundary point k = (0.5, 0, 0.5). Here k is in the reciprocal axes of the conventional cell."], "on_the_method": {"known_error": "On compounds with a large volume per atom in our tests, it missed measured formation enthalpies by 0.06 eV per atom and volumes by 1.7% on average. Its competing phases and elements may have used any of our builds. Put on one zero, their energies agreed within 0.13 meV per atom in nine of ten, but about one magnetic run in fifty ended in another state."}}, "run_times": {"relaxation_and_ground_state": ["The learned potential PET-MAD, first guess at the structure, which DFT may not use (9 atoms): 12 s on 4 vCPUs (Intel Xeon).", "Our DFT code, r²SCAN+rVV10 single point, 3 runs (9 atoms): from 6 s (16 k-points) to 10 s (3×3×3 k-mesh, spin-polarised) on 4 vCPUs, summing to 26 s.", "Our DFT code, r²SCAN+rVV10 relaxation, 3 runs (9 atoms): from 8 s (16 k-points, 2 steps) to 16 s (16 k-points, 5 steps) on 4 vCPUs (Intel Xeon), summing to 40 s.", "Our DFT code, r²SCAN+rVV10 relaxation (9 atoms, 5×5×5 k-mesh, 2 steps): 5 s on 16 vCPUs (AMD EPYC).", "Our DFT code, r²SCAN+rVV10 single point with band energies, 4 runs (9 atoms, 3×3×3 k-mesh): from 11 s (bands at 17 k-points) to 17 s (bands at 36 k-points) on 4 vCPUs (Intel Xeon), summing to 53 s.", "Our DFT code, r²SCAN+rVV10+SOC single point with band energies, 2 runs (9 atoms, 16 k-points): 4 s (bands at 9 k-points) and 9 s (with a search for the band edges over many further k-points) on 16 vCPUs.", "Together these used 14 vCPU-minutes."]}}